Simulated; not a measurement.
{"series": "CoH(PF3)4*, on the clean faces of conductors", "what_changes": "the face", "about": "These values are gathered from the members' own records, and the series may have further members that aren't given here. A pair of members is compared in the methods that have both. The methods disagree on it if two put it in opposite orders, each by more than any stated margin, and it's otherwise too close to tell if one is within that margin. Signs are counted likewise. A percentage is null where the mean size is within the margin. Agreement between methods doesn't show that they're right.", "quantities": [{"quantity": "the energy of CoH(PF3)4(g) → CoH(PF3)4*, in eV", "methods_and_checks": ["Plane-wave PAW DFT. rev-vdW-DF2 made the structures and vibrations, from starts that learned potentials proposed, and r²SCAN+rVV10, optB88-vdW and RPBE are single points on those structures. optB88-vdW is close kin to rev-vdW-DF2, so their agreement shows little, and RPBE has no dispersion, so it binds large fragments too weakly. A star marks what is adsorbed. Each fragment is alone in its cell on a clean face, where a film that grows is crowded and rough. Energies are electronic, with no zero-point energy unless they say so. Against 9 binding energies of H, O and small molecules on Ru, Rh and Ir, derived from measurements, the mean absolute error was 0.33 eV (29% of the mean size) in rev-vdW-DF2, 0.49 (43%) in r²SCAN+rVV10, 0.33 (29%) in optB88-vdW and 0.29 (25%) in RPBE. In rev-vdW-DF2, all of them were too strong. RPBE's error is mostly that of NH₃ and two alkanes, which it binds too weakly or not at all. In rev-vdW-DF2, 7 differences between them of over 0.2 eV (0.61 on average) were 25% off, and 100% had the right sign. So rev-vdW-DF2 missed our pass mark (0.2 eV and 25%, with differences under 50% off and 85% right in sign). Trends between faces are barely tested. No measured case had a halogen, a precursor or a large ligand, or was on Mo or a compound. In all 26 whole reactions that were checked against tabulated enthalpies (of metal halides, carbonyls and RuO₄), all four methods put the way from the gaseous precursor to the film too far uphill, by a mean 1.6 to 1.9 eV a molecule (47% to 57% of the mean size). Their spread doesn't show this error, and how it's shared among the steps is unknown."], "members": [{"member": "Co(0001)", "rev-vdW-DF2": -0.56, "r²SCAN+rVV10": -0.76, "optB88-vdW": -0.78, "RPBE": 0.36}, {"member": "CoAl(110)", "rev-vdW-DF2": -0.54, "r²SCAN+rVV10": -0.62, "optB88-vdW": -0.72, "RPBE": 0.27}, {"member": "CoSi(100)", "rev-vdW-DF2": -0.72, "r²SCAN+rVV10": -0.84, "optB88-vdW": -0.95, "RPBE": 0.58}, {"member": "CoSi₂(110)", "rev-vdW-DF2": -0.54, "r²SCAN+rVV10": -0.65, "optB88-vdW": -0.75, "RPBE": 0.27}, {"member": "CoSi₂(111)", "rev-vdW-DF2": -0.55, "r²SCAN+rVV10": -0.61, "optB88-vdW": -0.75, "RPBE": 0.27}], "agreement": {"margin": 0.05, "all methods but RPBE": {"on_each_member's_sign": {"agree": 5, "disagree": 0}, "on_each_pair's_order": {"agree": 4, "disagree": 0, "too_close_to_tell": 6}}, "all methods": {"on_each_member's_sign": {"agree": 0, "disagree": 5}, "on_each_pair's_order": {"agree": 0, "disagree": 7, "too_close_to_tell": 3}}, "r²SCAN+rVV10 against rev-vdW-DF2": {"on_each_member's_sign": {"agree": 5, "disagree": 0}, "on_each_pair's_order": {"agree": 4, "disagree": 0, "too_close_to_tell": 6}, "mean_difference": -0.114, "mean_absolute_difference_as_percent_of_the_mean_size": 19.6, "mean_absolute_difference_in_changes_between_members_as_percent_of_their_mean_size": 84.2}, "optB88-vdW against rev-vdW-DF2": {"on_each_member's_sign": {"agree": 5, "disagree": 0}, "on_each_pair's_order": {"agree": 4, "disagree": 0, "too_close_to_tell": 6}, "mean_difference": -0.208, "mean_absolute_difference_as_percent_of_the_mean_size": 35.7, "mean_absolute_difference_in_changes_between_members_as_percent_of_their_mean_size": 31.6}, "RPBE against rev-vdW-DF2": {"on_each_member's_sign": {"agree": 0, "disagree": 5}, "on_each_pair's_order": {"agree": 0, "disagree": 4, "too_close_to_tell": 6}, "mean_difference": 0.932, "mean_absolute_difference_as_percent_of_the_mean_size": 160.1, "mean_absolute_difference_in_changes_between_members_as_percent_of_their_mean_size": 286.8}}}]}